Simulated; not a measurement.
{"formula": "Pd5AuTe", "space_group": "P4/mmm", "property": "Bader charges", "method": {"name": "r²SCAN, with Bader's analysis of the density", "program": "our DFT code", "known_error": "In our tests on over 100 crystals, our DFT code's and VASP's mean charges of an element differed by 0.01 e in the median, and by about 0.3 e at most, in perchlorates, where our DFT code's match a calculation with all the electrons."}, "notes": ["A Bader charge is not an oxidation state: in a salt it's usually smaller, and in an alloy it also counts how the atoms share the space.", "Our own script averages the atoms' charges, and gives any maximum of the density on a bond between two like atoms of a non-metal or metalloid to those atoms.", "Electrons between the atoms, as in an electride, count as an atom's unless the density has a maximum there.", "The values leave out spin–orbit coupling."], "values": {"mean_charges_e": {"Pd": -0.05, "Au": -0.19, "Te": 0.43}, "mean_basin_volumes_Å3": {"Pd": 16.6, "Au": 17.9, "Te": 19.7}}, "structure": {"cell": {"a": 4.021, "c": 7.453}, "sites": [["Pd", "1a", 0, 0, 0], ["Pd", "4i", 0, 0.5, 0.2678], ["Au", "1c", 0.5, 0.5, 0], ["Te", "1b", 0, 0, 0.5]], "relaxed_in": "r²SCAN", "starting_structure": "a calculated one from the Alexandria database"}, "ground_state": {"method": "r²SCAN", "program": "our DFT code", "energy_above_hull_meV_per_atom": 3, "magnetic_order": "none"}, "run_times": {"this_property": ["Our DFT code, r²SCAN single point with Bader charges (7 atoms, 720 k-points): 19 s on 4 vCPUs (AMD EPYC)."]}}